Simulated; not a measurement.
{"material": "Cu(001) on GeO₂(0001) (quartz structure)", "family": "metal films on oxides and halides", "design": {"metal": "Cu(001)", "substrate": "GeO2(0001)"}, "interface": "Cu(001) on GeO₂(0001) (quartz structure)", "metal_structure": "fcc", "model": "A clean film on a clean face, at 0 K. It is strained to a common cell with at least six of its atoms to a layer, and never to a smaller one or a multiple of that, even where the two lattices match, so it usually meets the face at many different sites. The work of adhesion is the work to part them, or twice the metal's surface energy if that is less. The contact angle follows from it by the Young–Dupré equation.", "method": "r²SCAN+rVV10 with PAW at 450 eV, in the DFT code. The learned potential PET-MAD searched for the face's reconstruction and the film's placing, and DFT relaxed the lowest that it found, with the ceramic's lower half held and the film's outer layers rigid. There is no dipole correction. Each material's crystal and surface energy, and an insulator's band edges, were calculated once beforehand, and aren't among this design's timed runs.", "check_against_measurements": {"summary": "The work of adhesion was compared with published wetting, mostly read at second hand (Harding 1970, Ogino 1973, Li 1992, Gladkikh 2015, and others). Nearly all is of liquid drops, whose works were divided by 0.78, the median ratio of the liquids' measured tensions to the calculated surface energies. On 46 pairs, changes were 0.73 J/m² off, against 0.84 for predicting none, but changes of substrate alone were no better than predicting none, and Fe, Co and Ni on silica came out about 1 J/m² too low. So the least change is supported only for a change of metal. A single contact angle, fitted to all pairs, does better, at 0.60. Pairs that reacted in the laboratory were left out, though some are allowed here, such as Ti on MgO. The angle was not scored, and the height and the barrier are unchecked. Three pairs that were found later, on Y₂O₃ and BaTiO₃, were missed by 0.4 to 0.6 J/m², and leave those figures nearly as they are. Only 16 of the listed crystals were compared, so the rest are unchecked, as are films of Sb, Bi and compounds.", "properties": {"work of adhesion": {"bar": "missed, with an error in a change of 0.73 J/m² where at most 0.45 was allowed, and 73% of signs right where 80% were needed", "least_change_taken_as_resolved": "0.8 J/m²"}}, "failed": {"a work of adhesion's change between two substrates": "an error in a change of 0.68 J/m², against a bar of 0.45 and 0.60 for predicting no change"}}, "warnings": ["A barrier below about 1 eV may be no barrier at all, since r²SCAN's Fermi level stops near its own conduction edge, which lies up to 0.8 eV below HSE06's."], "work_of_adhesion_J_per_m2": 0.46, "work_to_part_J_per_m2": 0.46, "work_to_part_before_sides_relax_J_per_m2": 0.48, "work_to_part_by_PET_MAD_J_per_m2": 0.33, "given_back_as_sides_relax_J_per_m2": {"film": 0.0, "ceramic": 0.02}, "contact_angle_degrees": 140, "metal_surface_energy_J_per_m2": 2.02, "ceramic_surface_energy_mean_of_both_faces_J_per_m2": 1.03, "first_layer_above_highest_ceramic_atom_angstrom": 2.56, "first_layer_to_nearest_ceramic_atom": {"Cu–O": {"least_angstrom": 2.54, "mean_angstrom": 2.82, "film_atoms": 10, "film_atoms_near_the_least": 7, "near_means_within_angstrom": 0.35}, "Cu–Ge": {"least_angstrom": 3.42, "mean_angstrom": 3.59, "film_atoms": 10, "film_atoms_near_the_least": 8, "near_means_within_angstrom": 0.35}}, "in_the_top_angstrom_of_a_cell_of_the_bare_face": "3 O and 2 Ge", "area_angstrom2": 63.0, "film_principal_strains": [0.0161, -0.0223], "angle_as_laid_between_film_shortest_in_plane_bond_and_face_shortest_repeat_degrees": 0.0, "k_mesh": [5, 2, 1], "electron_barrier_with_HSE06_edges_eV": 0.25, "ceramic_HSE06_gap_on_its_mesh_eV": 5.49, "barrier_range_over_the_middle_atoms_eV": 0.15, "barrier_definition": "The bulk's HSE06 conduction edge, lined up on the electrostatic potential at the slab's middle atoms, less the slab's r²SCAN+rVV10 Fermi level. The range is the span of those atoms' line-ups. That span is between single sites of a thin, relaxed slab, and isn't the mean's error. In 173 test designs the innermost atoms alone moved the mean by at most about 0.25 eV.", "bulk_HSE06_and_r2SCAN_edges_seconds_on_16_CPUs": 22, "structure_relaxed_by_PET_MAD": {"cell_angstrom": [[-2.462, 4.264, 0.0], [-9.848, -8.528, 0.0], [0.0, 0.0, 33.366]], "elements": ["O", "O", "O", "Ge", "Ge", "Ge", "O", "O", "O", "O", "O", "O", "Ge", "Ge", "Ge", "O", "O", "O", "O", "O", "O", "Ge", "Ge", "Ge", "O", "O", "O", "O", "O", "O", "Ge", "Ge", "Ge", "O", "O", "O", "O", "O", "O", "Ge", "Ge", "Ge", "O", "O", "O", "O", "O", "O", "Ge", "Ge", "Ge", "O", "O", "O", "O", "O", "O", "Ge", "Ge", "Ge", "O", "O", "O", "O", "O", "O", "Ge", "Ge", "Ge", "O", "O", "O", "O", "O", "O", "Ge", "Ge", "Ge", "O", "O", "O", "Cu", "Cu", "Cu", "Cu", "Cu", "Cu", "Cu", "Cu", "Cu", "Cu", "Cu", "Cu", "Cu", "Cu", "Cu", "Cu", "Cu", "Cu", "Cu", "Cu", "Cu", "Cu", "Cu", "Cu", "Cu", "Cu", "Cu", "Cu", "Cu", "Cu", "Cu", "Cu", "Cu", "Cu", "Cu", "Cu", "Cu", "Cu", "Cu", "Cu"], "positions_angstrom": [[-9.351, -6.284, 5.597], [-4.427, 2.244, 5.597], [-6.889, -2.02, 5.597], [-8.571, -4.836, 6.151], [-1.185, -0.572, 6.151], [-6.109, -0.572, 6.151], [-11.84, -4.829, 5.665], [-4.454, -0.565, 5.665], [-6.916, -4.829, 5.665], [-9.421, -3.475, 5.5], [-2.035, 0.789, 5.5], [-4.497, -3.475, 5.5], [-11.003, -3.412, 6.218], [-3.617, 0.853, 6.218], [-6.079, -3.412, 6.218], [-8.588, -4.806, 7.902], [-1.203, -0.542, 7.902], [-6.127, -0.542, 7.902], [-10.943, -3.327, 7.98], [-3.558, 0.937, 7.98], [-6.02, -3.327, 7.98], [-9.952, -4.426, 8.916], [-2.567, -0.162, 8.916], [-7.49, -0.162, 8.916], [-10.998, -5.758, 9.336], [-3.612, -1.494, 9.336], [-8.536, -1.494, 9.336], [-9.259, -3.919, 10.434], [-1.874, 0.345, 10.434], [-6.797, 0.345, 10.434], [-8.492, -2.407, 10.822], [-1.106, 1.858, 10.822], [-3.568, -2.407, 10.822], [-9.293, -6.887, 11.302], [-4.37, 1.641, 11.302], [-6.831, -2.623, 11.302], [-9.293, -1.672, 12.193], [-1.908, 2.592, 12.193], [-4.37, -1.672, 12.193], [-8.486, -6.17, 12.684], [-3.562, 2.358, 12.684], [-6.024, -1.906, 12.684], [-9.027, -4.609, 13.265], [-1.648, -0.35, 13.267], [-6.553, -0.342, 13.268], [-8.687, -7.214, 14.095], [-3.761, 1.307, 14.095], [-6.212, -2.952, 14.098], [-10.128, -4.272, 14.561], [-2.743, -0.015, 14.569], [-5.187, -4.269, 14.569], [-11.077, -5.682, 14.988], [-3.672, -1.43, 15.026], [-8.576, -1.433, 14.984], [-9.386, -3.851, 16.108], [-1.984, 0.407, 16.108], [-6.909, 0.408, 16.124], [-8.722, -2.288, 16.472], [-1.341, 1.977, 16.469], [-3.8, -2.293, 16.513], [-9.752, -6.839, 17.459], [-4.844, 1.661, 17.534], [-7.302, -2.613, 17.481], [-7.242, -5.545, 17.531], [-2.336, 2.938, 17.559], [-4.796, -1.314, 17.592], [-9.809, -7.019, 19.186], [-4.886, 1.499, 19.263], [-7.374, -2.772, 19.208], [-10.657, -5.712, 20.008], [-3.312, -1.481, 20.07], [-8.207, -1.438, 19.979], [-0.778, 0.079, 19.767], [-5.668, 0.059, 19.869], [-8.167, -4.21, 19.812], [-2.401, 2.907, 19.284], [-4.886, -1.387, 19.316], [-7.333, -5.628, 19.255], [-3.269, 1.522, 19.904], [-5.768, -2.786, 19.875], [-8.187, -7.05, 19.792], [-4.145, 3.785, 22.539], [-6.331, 2.493, 22.485], [-8.565, 1.228, 22.487], [-10.803, -0.067, 22.484], [-13.048, -1.37, 22.427], [-5.455, 5.869, 22.48], [-7.668, 4.564, 22.51], [-7.423, -0.952, 22.499], [-9.619, -2.228, 22.551], [-11.8, -3.496, 22.556], [-2.444, 3.317, 24.258], [-4.669, 2.043, 24.26], [-6.884, 0.771, 24.255], [-9.1, -0.497, 24.257], [-11.328, -1.777, 24.258], [-3.69, 5.477, 24.258], [-5.903, 4.182, 24.258], [-8.113, 2.897, 24.257], [-10.324, 1.622, 24.258], [-12.542, 0.326, 24.26], [-4.176, 3.756, 26.085], [-6.391, 2.477, 26.085], [-8.607, 1.198, 26.085], [-10.823, -0.081, 26.085], [-13.038, -1.36, 26.085], [-5.406, 5.889, 26.085], [-7.622, 4.609, 26.085], [-7.376, -0.934, 26.085], [-9.592, -2.213, 26.085], [-11.807, -3.492, 26.085], [-2.452, 3.33, 27.866], [-4.668, 2.051, 27.866], [-6.884, 0.772, 27.866], [-9.099, -0.508, 27.866], [-11.315, -1.787, 27.866], [-3.683, 5.462, 27.866], [-5.899, 4.183, 27.866], [-8.114, 2.904, 27.866], [-10.33, 1.624, 27.866], [-12.546, 0.345, 27.866]]}, "structure_relaxed_by_DFT": {"cell_angstrom": [[-2.462, 4.264, 0.0], [-9.848, -8.528, 0.0], [0.0, 0.0, 33.366]], "elements": ["O", "O", "O", "Ge", "Ge", "Ge", "O", "O", "O", "O", "O", "O", "Ge", "Ge", "Ge", "O", "O", "O", "O", "O", "O", "Ge", "Ge", "Ge", "O", "O", "O", "O", "O", "O", "Ge", "Ge", "Ge", "O", "O", "O", "O", "O", "O", "Ge", "Ge", "Ge", "O", "O", "O", "O", "O", "O", "Ge", "Ge", "Ge", "O", "O", "O", "O", "O", "O", "Ge", "Ge", "Ge", "O", "O", "O", "O", "O", "O", "Ge", "Ge", "Ge", "O", "O", "O", "O", "O", "O", "Ge", "Ge", "Ge", "O", "O", "O", "Cu", "Cu", "Cu", "Cu", "Cu", "Cu", "Cu", "Cu", "Cu", "Cu", "Cu", "Cu", "Cu", "Cu", "Cu", "Cu", "Cu", "Cu", "Cu", "Cu", "Cu", "Cu", "Cu", "Cu", "Cu", "Cu", "Cu", "Cu", "Cu", "Cu", "Cu", "Cu", "Cu", "Cu", "Cu", "Cu", "Cu", "Cu", "Cu", "Cu"], "positions_angstrom": [[-9.351, -6.284, 5.597], [-4.427, 2.244, 5.597], [-6.889, -2.02, 5.597], [-8.571, -4.836, 6.151], [-1.185, -0.572, 6.151], [-6.109, -0.572, 6.151], [-11.84, -4.829, 5.665], [-4.454, -0.565, 5.665], [-6.916, -4.829, 5.665], [-9.421, -3.475, 5.5], [-2.035, 0.789, 5.5], [-4.497, -3.475, 5.5], [-11.003, -3.412, 6.218], [-3.617, 0.853, 6.218], [-6.079, -3.412, 6.218], [-8.588, -4.806, 7.902], [-1.203, -0.542, 7.902], [-6.127, -0.542, 7.902], [-10.943, -3.327, 7.98], [-3.558, 0.937, 7.98], [-6.02, -3.327, 7.98], [-9.952, -4.426, 8.916], [-2.567, -0.162, 8.916], [-7.49, -0.162, 8.916], [-10.998, -5.758, 9.336], [-3.612, -1.494, 9.336], [-8.536, -1.494, 9.336], [-9.259, -3.919, 10.434], [-1.874, 0.345, 10.434], [-6.797, 0.345, 10.434], [-8.492, -2.407, 10.822], [-1.106, 1.858, 10.822], [-3.568, -2.407, 10.822], [-9.293, -6.887, 11.302], [-4.37, 1.641, 11.302], [-6.831, -2.623, 11.302], [-9.293, -1.672, 12.193], [-1.908, 2.592, 12.193], [-4.37, -1.672, 12.193], [-8.486, -6.17, 12.684], [-3.562, 2.358, 12.684], [-6.024, -1.906, 12.684], [-9.049, -4.613, 13.234], [-1.664, -0.352, 13.236], [-6.578, -0.347, 13.236], [-8.704, -7.24, 14.056], [-3.778, 1.284, 14.056], [-6.234, -2.977, 14.058], [-10.145, -4.292, 14.56], [-2.758, -0.032, 14.564], [-5.209, -4.289, 14.564], [-11.085, -5.71, 14.949], [-3.685, -1.453, 14.97], [-8.601, -1.452, 14.944], [-9.376, -3.859, 16.066], [-1.979, 0.4, 16.067], [-6.901, 0.401, 16.074], [-8.718, -2.292, 16.464], [-1.333, 1.97, 16.466], [-3.793, -2.296, 16.492], [-9.722, -6.86, 17.394], [-4.809, 1.648, 17.439], [-7.269, -2.622, 17.401], [-7.244, -5.552, 17.494], [-2.33, 2.946, 17.514], [-4.795, -1.308, 17.527], [-9.773, -6.991, 19.145], [-4.851, 1.53, 19.193], [-7.326, -2.741, 19.152], [-10.608, -5.661, 19.93], [-3.246, -1.409, 19.953], [-8.146, -1.388, 19.901], [-0.763, 0.11, 19.708], [-5.664, 0.099, 19.777], [-8.147, -4.169, 19.739], [-2.373, 2.934, 19.261], [-4.851, -1.347, 19.274], [-7.299, -5.598, 19.241], [-3.233, 1.525, 19.829], [-5.714, -2.771, 19.796], [-8.148, -7.034, 19.747], [-4.149, 3.771, 22.524], [-6.352, 2.484, 22.526], [-8.572, 1.213, 22.506], [-10.802, -0.076, 22.503], [-13.036, -1.37, 22.473], [-5.433, 5.873, 22.499], [-7.648, 4.577, 22.528], [-7.404, -0.953, 22.5], [-9.612, -2.23, 22.55], [-11.799, -3.501, 22.552], [-2.446, 3.317, 24.258], [-4.662, 2.043, 24.264], [-6.884, 0.763, 24.263], [-9.095, -0.507, 24.258], [-11.321, -1.787, 24.264], [-3.686, 5.464, 24.26], [-5.894, 4.18, 24.264], [-8.116, 2.894, 24.261], [-10.323, 1.618, 24.258], [-12.54, 0.328, 24.267], [-4.174, 3.75, 26.074], [-6.39, 2.471, 26.074], [-8.605, 1.192, 26.074], [-10.821, -0.087, 26.074], [-13.037, -1.366, 26.074], [-5.405, 5.883, 26.074], [-7.62, 4.603, 26.074], [-7.374, -0.94, 26.074], [-9.59, -2.219, 26.074], [-11.806, -3.498, 26.074], [-2.45, 3.324, 27.854], [-4.666, 2.045, 27.854], [-6.882, 0.766, 27.854], [-9.098, -0.514, 27.854], [-11.313, -1.793, 27.854], [-3.681, 5.456, 27.854], [-5.897, 4.177, 27.854], [-8.113, 2.898, 27.854], [-10.328, 1.618, 27.854], [-12.544, 0.339, 27.854]]}, "run_times": ["search of a film's placings with PET-MAD (121 atoms): 69 s on 16 vCPUs (Intel Xeon).", "r²SCAN+rVV10 relaxation of a slab, 5 runs (40 to 121 atoms): 33 to 605 s each on 16 vCPUs (AMD EPYC, Intel Xeon).", "r²SCAN+rVV10 levels of a slab (121 atoms): 266 s on 16 vCPUs (Intel Xeon)."]}